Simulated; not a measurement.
{"formula": "TlFePuO6", "space_group": "P-31c", "property": "refractive index and optical absorption", "method": {"name": "r²SCAN by independent particles, moved to HSE06's gap, without excitons, local fields, phonons or spin–orbit coupling", "program": "dft", "known_error": "We have no test on magnets, and in our tests on 54 other crystals with direct gaps over 1.2 eV, it missed the refractive index measured below the gap by 3% on average."}, "notes": ["Spin–orbit coupling, which is left out, splits a partly filled f shell, and may change the gap and this spectrum markedly.", "HSE06 can hold up moments and open a false gap in a compound that is really a metal, as many with one d electron or a mixed valence are.", "The onsets share the error of HSE06's gap. We have no test on such magnets, and in our tests on four magnetic dioxides of actinides HSE06 missed the measured gap by 0.3 eV on average.", "Coordinates of k are in the reciprocal axes of the conventional cell.", "The remaining notes are on the crystal's structure and ground state.", "A partly filled 5f shell has several states in r²SCAN, and a calculation can end in one that is up to 0.1 eV per atom above the lowest, with another gap and another ranking of the magnetic orders.", "r²SCAN puts the filled 5f levels of plutonium too high and the empty ones too low, so the real gap may be much wider than r²SCAN's, as it was by 1.5 to 2 eV in our tests of three dioxides.", "The ground state's two gaps alone don't show whether spin–orbit coupling has inverted the bands.", "With spin–orbit coupling a gap in r²SCAN is usually too narrow, unless the bands are inverted, so it needn't be nearer the real one than the gap without.", "r²SCAN can choose the wrong magnetic order, or give one to a crystal that really has none."], "caution": "Some of these results are doubtful; see the notes after them.", "values": {"refractive_index_at_long_wavelengths": 2.53, "electronic_permittivity": 6.41, "refractive_index_at_589_nm": 2.98, "refractive_index_at_589_nm_by_polarisation": {"across c": 3.21, "along c": 2.45}, "birefringence_at_long_wavelengths": 0.348, "birefringence_at_589_nm": 0.752, "abbe_number": null, "onset_of_direct_absorption_at_1_per_μm_eV": 2.22, "onset_above_band_gap_eV": 0.04, "onset_of_direct_absorption_at_10_per_μm_eV": 2.25, "direct_absorption_at_589_nm_per_μm": 0, "efficiency_of_an_ideal_solar_cell_0.5_μm_thick_by_direct_absorption_percent": 17.6}, "structure": {"cell": {"a": 5.335, "c": 9.455}, "sites": [["Tl", "2b", 0, 0, 0], ["Fe", "2c", "1/3", "2/3", 0.25], ["Pu", "2d", "2/3", "1/3", 0.25], ["O", "12i", 0.0078, 0.3591, 0.1356]], "relaxed_in": "r²SCAN", "starting_structure": "a calculated one from the Alexandria database"}, "ground_state": {"method": "r²SCAN", "program": "dft", "energy_above_hull_meV_per_atom": 124, "magnetic_order": "antiferromagnetic", "kind_of_order_is_decided_in_this_method": false}, "notes_on_the_results": {"notes": ["Every transition is moved up by 1.65 eV, which makes the least direct gap 2.22 eV, as in HSE06. The band gap in HSE06 is 2.18 eV, and without phonons nothing is absorbed between the two.", "The transition across r²SCAN's least direct gap, at a point near k = (0.66, −0.33, 0.12), is weak: its Kane energy 2|p|²/m is 0.05 eV, as a mean over polarisations (0.08 across c and 0.00 along c). No transition at that point up to 3.0 eV higher has a mean Kane energy of 1 eV. But absorption is strong just above that gap, so the transition across the least direct gap doesn't describe the edge.", "Some polarisation reaches 1 per μm at 2.22 eV, and at 2.36 eV all of them do, a spread of 0.14 eV. By axis, it is first reached at 2.22 eV across c and 2.36 eV along c.", "Up to 9 eV, the mean ε₂, smoothed by 0.1 eV, has peaks of 3.6 at 2.4 eV, 4.6 at 3.1 eV, 5.7 at 4.6 eV and 7.7 at 6.0 eV.", "The mean index doesn't rise from 656 nm to 486, where it is 2.79 and 2.54, so it has no Abbe number.", "Sunlight (AM1.5G) offers 11.0 mA/cm² above the band gap of 2.18 eV, of which a film 500 nm thick on a mirror, with no reflection at its front, absorbs 10.2. With only the radiative loss of a perfect absorber with that gap, a film's efficiency would be 17.6%. That is as uncertain as the absorption near the edge.", "The shift exceeds the gap that it corrects, so the strength of the absorption near the edge is uncertain. Where that absorption is strong, the index is uncertain too, even at long wavelengths. In a magnet one shift for all transitions is crude, and those within an ion's own shell, which colour many such crystals, are missing. With Tl and Pu, spin–orbit coupling could lower the edge by anything from almost nothing to about 1.2 eV, and no value from this spectrum is corrected for that. If p, d or f levels of Tl and Pu form a band edge, spin–orbit coupling mixes them, which can brighten a weak or forbidden transition, though not one that parity forbids, and can shrink the spread between polarisations. r²SCAN misplaces the f levels of Pu, so the transitions from or to them are unreliable.", "The remaining notes are on the crystal's structure and ground state.", "The ground state's moments on plutonium are the spins alone, without the orbital moments that spin–orbit coupling brings. The real moments on plutonium, and their order, may be quite different, or they may vanish.", "The magnetic order is undecided, since the lowest states are too close to rank with confidence.", "The gap depends on the order: in r²SCAN and on the same k-points, another state, with a net moment of 7.0 μB per formula unit, has a gap that is 0.09 eV narrower."]}, "run_times": {"this_property": ["HSE06 single point with band energies, 2 runs (18 atoms, 48 k-points, bands at 5 k-points, spin-polarised): 4.5 to 12 min each on 16 vCPUs.", "PBEsol+U single point, 2 runs (18 atoms, 12 k-points, spin-polarised): 18 to 24 s each on 4 vCPUs (Intel Xeon).", "PBEsol+U search for the lowest filling of the orbitals (18 atoms, 12 k-points, spin-polarised, light settings): 4.0 min on 4 vCPUs (Intel Xeon).", "r²SCAN single point with independent-particle optics, 2 runs (18 atoms, 196 k-points, spin-polarised): 38 s (1 k-point for the optics, 58 empty bands) and 7.5 min (86 empty bands, k·p interpolation between the k-points) on 16 vCPUs (AMD EPYC).", "Together these used 7.0 vCPU-hours."]}}